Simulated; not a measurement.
{"formula": "TiV2P", "space_group": "Cmcm", "property": "optical response and colour of a metal", "method": {"name": "r²SCAN", "program": "dft", "known_error": "In our tests on 21 metals, its reflectance near 633 nm missed the measured one by 4 percentage points in the median, but by 19 to 28 in copper, TiN and AuAl₂, and in an earlier test by 38 in VN."}, "notes": ["The spectrum is that of independent particles, without local fields or spin–orbit coupling. The free electrons' damping isn't calculated, but taken as 0.1 eV. The transitions between bands are smeared by 0.1 eV, and their lifetimes, which would smooth peaks and dips, are left out.", "A reflectance is a flat surface's at normal incidence, and the colour is that of its mirror reflection in daylight. They and ε are means over polarisations. The film is free-standing and has that mean ε, and the sunlight is AM1.5G. The sphere is far smaller than the wavelength, and a value for a range is a mean over photon energy. The dip is the lowest clear local minimum from 390 to 750 nm, and its place is only rough.", "The lowest plasmon is taken as the first energy at which ε₁ rises through zero with an ε₂ under 2, or under 5 if that zero is sharp. The strongest peak of energy loss can lie far higher. Over 8 eV ε₁ often grazes zero, so the plasmon can be many eV wide, and another zero could have counted. Its energy hasn't been tested against measurement."], "values": {"unscreened_plasma_energy_of_free_electrons_eV": 3.47, "least_unscreened_plasma_energy_over_polarisations_eV": 3.21, "polarisation_of_plasmon_and_onset": "along c", "lowest_plasmon_eV": 20.56, "interband_onset_eV": null, "reflectance_percent": {"450 nm": 52, "550 nm": 54, "633 nm": 54, "650 nm": 55}, "permittivity_at_633_nm": {"ε1": 4.3, "ε2": 24}, "dip_in_reflectance": {"wavelength_nm": 430, "reflectance_percent": 51}, "interband_ε2": {"0.5 eV": 46, "0.75 eV": 44, "1 eV": 38, "1.25 eV": 35, "1.5 eV": 28, "2 eV": 23, "3 eV": 20, "5 eV": 7.0}, "colour_CIELAB": {"L*": 78, "a*": 0, "b*": 2, "C*": 2}, "sunlight_absorbed_by_an_opaque_piece_percent": 43, "daylight_through_a_10_nm_film_percent": 19, "width_of_hyperbolic_range_eV": 0.0, "absorption_of_a_small_sphere_in_water_um2_per_um3": {"400 to 700 nm": 11, "700 to 1350 nm": 4.2}, "mean_interband_ε2_from_800_to_2500_nm": 38}, "structure": {"cell": {"a": 3.265, "b": 9.085, "c": 7.386}, "sites": [["Ti", "4c", 0, 0.0418, 0.25], ["V", "8f", 0, 0.3516, 0.0517], ["P", "4c", 0, 0.7547, 0.25]], "relaxed_in": "r²SCAN", "starting_structure": "a calculated one from the Alexandria database"}, "ground_state": {"method": "r²SCAN", "program": "dft", "energy_above_hull_meV_per_atom": 50, "magnetic_order": "none"}, "notes_on_the_results": {"notes": ["The free electrons' plasma energy is 3.47 eV (3.3 along a, 3.2 along b and 3.9 along c). The plasmon is given for light polarised along c, where the crystal conducts best. That polarisation's ε₁ first rises through zero at 0.66 eV, but with an ε₂ of 40 that is too damped to count as a plasmon. The lowest zero that is sharp, or has little loss, is the plasmon at 20.56 eV.", "Up to 8 eV, the mean ε₂ of the transitions between bands has a local peak of 8.2 at 5.8 eV. For light polarised along c, the ε₂ of the transitions between bands is already over 1 at 0.3 eV, the lowest energy that is looked at, so no onset is given. A clear window, in which it stays under 1 just above the plasmon, is looked for only where the plasmon lies under 5 eV.", "At 633 nm, by axis, ε is 4.2 + 26i along a, −0.93 + 23i along b and 9.6 + 23i along c. Depending on the polarisation, it reflects 55% along a, 57% along b and 51% along c, a contrast of 6 points.", "The absorption of a small sphere of it in water has no strong, clear peak between 0.5 and 5 eV, but rises to 72 μm² per μm³ by 5 eV. The sphere's plasmon needs ε₁ near −3.5 and a small ε₂.", "From 5.26 eV to 6.60 eV, ε₁ is negative for one polarisation and positive for another, and that is the widest of several such stretches. But to count as hyperbolic it has to be larger in size than ε₂ in both, and no such range is 0.05 eV wide. Within that stretch it comes nearest at 6.04 eV, where ε is 1.2 + 6.6i along a, −1.0 + 7.5i along b and −2.6 + 7.1i along c."]}, "run_times": {"this_property": ["r²SCAN single point with independent-particle optics (8 atoms, 600 k-points, 300-point k-mesh for the optics, 109 bands, k·p interpolation between the k-points): 83 s on 4 vCPUs (AMD EPYC)."]}}